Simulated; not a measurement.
{"formula": "Y8Si3AsTe3", "space_group": "R-3m", "property": "plasma frequency and Fermi velocity", "method": {"name": "r²SCAN+rVV10", "program": "The DFT code and BoltzTraP2 26.3.1", "known_error": "In our tests on 28 metals, its plasma frequencies missed the measured ones by 13% in the median and were mostly too high, most of all in the magnets Fe and FeSn, at 1.7 and 2.6 times the measured."}, "notes": ["BoltzTraP2 interpolated the bands from 65 irreducible k-points. The sums over the Fermi surface are at 300 K, without spin–orbit coupling. The plasma frequency is Drude's, unscreened. All electrons are taken to have one mean free path λ, which isn't calculated. Correlations that make electrons heavier are left out."], "values": {"plasma_frequency_eV": 2.21, "rms_fermi_velocity_1e5_m_per_s": 4.45, "resistivity_times_mean_free_path_1e-16_ohm_m2": 47.3, "lowest_plasma_frequency_eV": 1.89, "highest_plasma_frequency_eV": 2.35, "resistivity_times_mean_free_path_along_best_axis_1e-16_ohm_m2": 41.9, "resistivity_times_mean_free_path_along_worst_axis_1e-16_ohm_m2": 63.5}, "structure": {"cell": {"a": 8.365, "c": 20.916}, "sites": [["Y", "6c", 0, 0, 0.2398], ["Y", "18h", 0.1633, 0.8367, 0.0925], ["Si", "9d", 0.5, 0, 0.5], ["As", "3b", 0, 0, 0.5], ["Te", "9e", 0.5, 0, 0]], "relaxed_in": "r²SCAN+rVV10", "starting_structure": "a calculated one from the Alexandria database"}, "ground_state": {"method": "r²SCAN+rVV10", "program": "dft", "energy_above_hull_meV_per_atom": 84, "magnetic_order": "none"}, "notes_on_the_results": {"notes": ["The plasma frequency is 2.35 eV in the ab plane and 1.89 along c, with a root mean square of 2.21. On their own k-mesh, these sums have 0.27 states per eV and atom at the Fermi level.", "The resistivity times λ is 41.9 × 10⁻¹⁶ Ω m² in the ab plane and 63.5 along c, with a harmonic mean of 47.3."]}, "run_times": {"this_property": ["r²SCAN+rVV10 single point with band energies, 3 runs (15 atoms, 5×5×5 k-mesh): from 18 s (bands at 32 k-points) to 30 s (bands at 320 k-points) on 16 vCPUs (Intel Xeon), summing to 75 s.", "BoltzTraP2, band interpolation and Boltzmann transport, 2 runs (15 atoms, 4 bands): 2 s (32 irreducible k-points) and 2 s (65 irreducible k-points) on 4 vCPUs (AMD EPYC).", "Together these used 20 vCPU-minutes."]}}